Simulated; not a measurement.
{"formula": "Ca2ZnGe3", "space_group": "P6_3/mmc", "property": "optical response and colour of a metal", "method": {"name": "r²SCAN", "program": "dft", "known_error": "In our tests on 21 metals, its reflectance near 633 nm missed the measured one by 4 percentage points in the median, but by 19 to 28 in copper, TiN and AuAl₂, and in an earlier test by 38 in VN."}, "notes": ["The spectrum is that of independent particles, without local fields or spin–orbit coupling. The free electrons' damping isn't calculated, but taken as 0.1 eV. The transitions between bands are smeared by 0.1 eV, and their lifetimes, which would smooth peaks and dips, are left out.", "A reflectance is a flat surface's at normal incidence, and the colour is that of its mirror reflection in daylight. They and ε are means over polarisations. The film is free-standing and has that mean ε, and the sunlight is AM1.5G. The sphere is far smaller than the wavelength, and a value for a range is a mean over photon energy. The dip is the lowest clear local minimum from 390 to 750 nm, and its place is only rough.", "The lowest plasmon is taken as the first energy at which ε₁ rises through zero with an ε₂ under 2, or under 5 if that zero is sharp. The strongest peak of energy loss can lie far higher. Over 8 eV ε₁ often grazes zero, so the plasmon can be many eV wide, and another zero could have counted. Its energy hasn't been tested against measurement."], "structure": {"cell": {"a": 4.174, "c": 17.697}, "sites": [["Ca", "4e", 0, 0, 0.1332], ["Zn", "2c", "1/3", "2/3", 0.25], ["Ge", "2d", "1/3", "2/3", 0.75], ["Ge", "4f", "1/3", "2/3", 0.0276]], "relaxed_in": "r²SCAN", "starting_structure": "a calculated one, made by putting other elements into a structure from the Materials Project or the Crystallography Open Database and relaxing it with the learned potential PET-OMat"}, "values": {"unscreened_plasma_energy_of_free_electrons_eV": 1.55, "least_unscreened_plasma_energy_over_polarisations_eV": 0.98, "polarisation_of_plasmon_and_onset": "across c", "lowest_plasmon_eV": 14.19, "interband_onset_eV": null, "reflectance_percent": {"450 nm": 50, "550 nm": 52, "633 nm": 50, "650 nm": 50}, "permittivity_at_633_nm": {"ε1": 17, "ε2": 20}, "dip_in_reflectance": {"wavelength_nm": 430, "reflectance_percent": 48}, "interband_ε2": {"0.5 eV": 9.0, "0.75 eV": 6.5, "1 eV": 7.1, "1.25 eV": 9.8, "1.5 eV": 12, "2 eV": 20, "3 eV": 21, "5 eV": 5.7}, "colour_CIELAB": {"L*": 77, "a*": -3, "b*": 1, "C*": 3}, "sunlight_absorbed_by_an_opaque_piece_percent": 52, "daylight_through_a_10_nm_film_percent": 18, "width_of_hyperbolic_range_eV": 0.0, "absorption_of_a_small_sphere_in_water_um2_per_um3": {"400 to 700 nm": 9.5, "700 to 1350 nm": 2.1}, "mean_interband_ε2_from_800_to_2500_nm": 8.5}, "ground_state": {"method": "r²SCAN", "program": "dft", "energy_above_hull_meV_per_atom": 17, "magnetic_order": "none"}, "notes_on_the_results": {"notes": ["The free electrons' plasma energy is 1.55 eV (1.8 across c and 1.0 along c). The plasmon is given for light polarised across c, where the crystal conducts best. That polarisation's ε₁ first rises through zero at 0.32 eV, but with an ε₂ of 16 that is too damped to count as a plasmon. The lowest zero that is sharp, or has little loss, is the plasmon at 14.19 eV.", "Up to 8 eV, the mean ε₂ of the transitions between bands has local peaks of 25 at 2.3 eV and 26 at 3.2 eV. For light polarised across c, the ε₂ of the transitions between bands is already over 1 at 0.3 eV, the lowest energy that is looked at, so no onset is given. A clear window, in which it stays under 1 just above the plasmon, is looked for only where the plasmon lies under 5 eV.", "At 633 nm, depending on the polarisation, it reflects 51% across c and 47% along c, a contrast of 4 points.", "The absorption of a small sphere of it in water has no strong, clear peak between 0.5 and 5 eV, but rises to 74 μm² per μm³ by 5 eV. The sphere's plasmon needs ε₁ near −3.5 and a small ε₂.", "From 4.65 eV to 5.94 eV, ε₁ is negative for one polarisation and positive for another, and that is the widest of several such stretches. But to count as hyperbolic it has to be larger in size than ε₂ in both, and no such range is 0.05 eV wide. Within that stretch it comes nearest at 5.08 eV, where ε is −4.9 + 5.6i across c and 2.0 + 6.2i along c."]}, "run_times": {"this_property": ["r²SCAN single point with independent-particle optics (12 atoms, 363 k-points, 171 bands, k·p interpolation between the k-points): 1.8 min on 4 vCPUs (AMD EPYC)."]}}